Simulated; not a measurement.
{"formula": "PdAu14Sb", "space_group": "Amm2", "property": "plasma frequency and Fermi velocity", "method": {"name": "r²SCAN", "program": "The DFT code and BoltzTraP2 26.3.1", "known_error": "In our tests on 28 metals, its plasma frequencies missed the measured ones by 13% in the median and were mostly too high, most of all in the magnets Fe and FeSn, at 1.7 and 2.6 times the measured."}, "notes": ["BoltzTraP2 interpolated the bands from 6118 irreducible k-points. The sums over the Fermi surface are at 300 K, without spin–orbit coupling. The plasma frequency is Drude's, unscreened. All electrons are taken to have one mean free path λ, which isn't calculated. Correlations that make electrons heavier are left out."], "structure": {"cell": {"a": 9.7, "b": 5.732, "c": 10.216}, "sites": [["Pd", "2a", 0, 0, 0], ["Au", "2b", 0.5, 0, 0.1667], ["Au", "2b", 0.5, 0, 0.6684], ["Au", "4c", 0.2463, 0, 0.8337], ["Au", "4c", 0.2547, 0, 0.331], ["Au", "4d", 0, 0.2482, 0.2494], ["Au", "4e", 0.5, 0.2489, 0.917], ["Au", "8f", 0.2522, 0.2481, 0.0827], ["Sb", "2a", 0, 0, 0.4997]], "relaxed_in": "r²SCAN", "starting_structure": "a calculated one from the Alexandria database"}, "values": {"plasma_frequency_eV": 5.16, "rms_fermi_velocity_1e5_m_per_s": 7.47, "resistivity_times_mean_free_path_1e-16_ohm_m2": 14.8, "lowest_plasma_frequency_eV": 4.92, "highest_plasma_frequency_eV": 5.37, "resistivity_times_mean_free_path_along_best_axis_1e-16_ohm_m2": 14.0, "resistivity_times_mean_free_path_along_worst_axis_1e-16_ohm_m2": 16.3}, "ground_state": {"method": "r²SCAN", "program": "dft", "energy_above_hull_meV_per_atom": 52, "magnetic_order": "none"}, "notes_on_the_results": {"notes": ["The plasma frequency is 5.37 eV along c, 5.17 along a and 4.92 along b, with a root mean square of 5.16. On their own k-mesh, these sums have 0.32 states per eV and atom at the Fermi level.", "The resistivity times λ is 14.0 × 10⁻¹⁶ Ω m² along c, 14.2 along a and 16.3 along b, with a harmonic mean of 14.8."]}, "run_times": {"this_property": ["r²SCAN single point with band energies, 24 runs (16 atoms, 180 k-points): from 39 s (bands at 148 k-points) to 4.2 min (bands at 612 k-points) on 16 vCPUs (Intel Xeon), summing to 56 min.", "BoltzTraP2, band interpolation and Boltzmann transport, 5 runs (16 atoms, 5 bands): from 4 s (55 irreducible k-points) to 29 s (2,349 irreducible k-points) on 4 vCPUs (AMD EPYC), summing to 50 s.", "BoltzTraP2, band interpolation and Boltzmann transport (16 atoms, 5 bands, 6,118 irreducible k-points): 1.7 min on 32 vCPUs (AMD EPYC).", "Together these used 16 vCPU-hours."]}}